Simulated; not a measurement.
{"material": "amorphous Zn₈₀Al₁₅In₅ oxide", "nominal_atomic_percent": {"Al": 7.14, "In": 2.38, "O": 52.38, "Zn": 38.1}, "how_its_cells_were_made": "The learned potential PET-MAD-S 1.6 cooled 6 melts of about 102 atoms (starting temperature 2300 to 2700 K) at 50 to 60 K/ps, with its pressure corrected to DFT's, to 45% of their starting temperature, and then to 300 K in a few ps. VASP, in r²SCAN+rVV10 without spin, then relaxed each glass's atoms and volume at 0 K. Springs kept the hot anions from pairing. So fast a quench leaves more disorder than a real glass has, and the composition may really crystallise or unmix.", "cells": 6, "density": {"method": "The volume that VASP's r²SCAN+rVV10 gave after the learned potential's quench.", "known_error": "It was 4% from the measured density (root mean square) in 45 oxide glasses and dense films.", "g_per_cm3": 5.22}, "thermal_conductivity": {"method": "Calculated by the harmonic theory of Allen and Feldman, in r²SCAN+rVV10 without spin, by our plane-wave PAW DFT code. That relaxed each cell's atoms again at its volume, to 0.003 eV/Å, and found its force constants by perturbation theory, at 500 eV and Γ. They were interpolated to 4×4×4 wavevectors, with the long-ranged forces of the Born charges. A mode's diffusivity sums its couplings to the others by the heat flux, and we gave that sum's delta function a Gaussian's standard deviation of 0.96 to 1.1 meV, which is four spacings of the lower half of the modes. The modes have Bose–Einstein statistics, and the structure is frozen at every temperature. Anharmonicity, the long free paths of sound waves, any electrons' heat and a film's interfaces are left out.", "known_error": "It usually reads low, and it failed its check on films. For about 55 bulk oxide glasses at room temperature, it gave a median 0.8 of the measured value, and 0.65 to 1.1 for eight in ten. About a quarter of those were measured as diffusivities, which we multiplied by our own heat capacities. For 19 oxide and nitride films the median was 0.8 too, but that range was 0.5 to 1.6, and it predicted the changes between one laboratory's films no better than assuming none. In–Zn and In–Ga–Zn oxides read 0.45 to 0.75, and no oxide of Hf or Zr could be checked. Other temperatures are nearly unchecked, and the cold values can be much lower still, as Si₃N₄'s was at 100 K.", "numerical_tests": "In tests on three to fourteen oxide cells each, other k-points, a higher cutoff or HSE06 moved the value at 300 K by under 2%. Twice the atoms moved Al₂O₃'s by 2%, and SiO₂'s by −1 ± 8%. VASP's force constants, with our own sum, agreed within 3% in two cells.", "at_300_k_w_per_m_k": 0.74, "its_standard_error_over_the_cells": 0.01, "by_cell_at_300_k_w_per_m_k": {"1": 0.746, "2": 0.737, "3": 0.731, "4": 0.729, "5": 0.708, "6": 0.787}, "thermal_diffusivity_at_300_k_mm2_per_s": 0.277, "by_temperature_w_per_m_k": {"100 K": 0.444, "150 K": 0.566, "200 K": 0.647, "250 K": 0.702, "300 K": 0.74, "400 K": 0.785, "500 K": 0.81, "600 K": 0.825}}, "minimum_thermal_conductivity": {"method": "Cahill and Pohl's formula, for comparison, with the speeds of sound from Voigt's averages of VASP's r²SCAN+rVV10 elastic constants. For those a learned potential proposed how the ions follow a strain.", "known_error": "For about 75 oxides and nitrides, the value at 300 K was a median 1.0 times the measured one, and 0.7 to 1.6 for eight in ten. Such cells' Young's moduli average about a fifth under the measured ones, so the speeds are probably a tenth low.", "longitudinal_and_transverse_speeds_km_per_s": [5.36, 2.63], "at_300_k_w_per_m_k": 0.99, "at_high_temperature_w_per_m_k": 1.1}, "thermodynamics": {"method": "Our harmonic sums over the same r²SCAN+rVV10 modes of our DFT code, at constant volume.", "known_error": "They weren't checked against measurements. They leave out anharmonicity, expansion, the glass transition and the configurational entropy.", "heat_capacity_j_per_g_k": {"100 K": 0.236, "150 K": 0.336, "200 K": 0.413, "250 K": 0.47, "300 K": 0.511, "400 K": 0.563, "500 K": 0.592, "600 K": 0.61}, "vibrational_entropy_at_300_k_j_per_k_and_mole_of_atoms": 22.0, "zero_point_energy_mev_per_atom": 63.2}, "vibrations": {"method": "Our sums over the same harmonic r²SCAN+rVV10 modes and Allen–Feldman diffusivities of our DFT code, with the cells pooled. A participation ratio is 1 where all atoms share a mode's energy equally.", "known_error": "They weren't checked against measurements. In four cells of various glasses, VASP's wavenumbers agreed within about 5 cm⁻¹ (root mean square). So small a cell describes the lowest band poorly, and overstates a localised mode's participation ratio.", "columns": ["per cent of the modes", "their mean diffusivity in mm²/s", "per cent of the conductivity at 300 K", "their mean participation ratio at Γ", "per cent of the infrared intensity at Γ, by the Born charges of every cell"], "by_wavenumber_per_cm": {"0 to 50": [1.7, 0.845, 6.6, 0.14, 0.1], "50 to 100": [10.3, 0.414, 19.5, 0.29, 1.0], "100 to 150": [13.7, 0.372, 22.8, 0.33, 1.7], "150 to 200": [9.5, 0.348, 14.5, 0.37, 2.5], "200 to 250": [7.6, 0.261, 8.3, 0.37, 3.9], "250 to 300": [5.8, 0.159, 3.7, 0.32, 6.5], "300 to 350": [6.1, 0.147, 3.4, 0.27, 9.2], "350 to 400": [6.6, 0.18, 4.2, 0.26, 13.4], "400 to 450": [6.7, 0.21, 4.7, 0.26, 14.7], "450 to 500": [6.7, 0.207, 4.2, 0.26, 12.2], "500 to 550": [6.5, 0.198, 3.6, 0.23, 6.9], "550 to 600": [5.8, 0.149, 2.2, 0.18, 5.3], "600 to 650": [3.9, 0.107, 1.0, 0.11, 3.5], "650 to 700": [2.4, 0.075, 0.4, 0.08, 4.3], "700 to 750": [2.5, 0.073, 0.3, 0.08, 4.0], "750 to 800": [2.3, 0.1, 0.4, 0.08, 5.9], "800 to 850": [1.3, 0.085, 0.2, 0.05, 3.3], "850 to 900": [0.5, 0.035, 0.0, 0.03, 1.2], "900 to 950": [0.1, 0.008, 0.0, 0.02, 0.1], "950 to 1000": [0.1, 0.011, 0.0, 0.02, 0.2]}}, "dielectric_response": {"method": "Perturbation theory in r²SCAN+rVV10 by our DFT code, on a shifted 2×2×2 mesh, with the ions' part from the harmonic modes at Γ. One soft mode can dominate that part in a cell, so these are medians over every cell.", "known_error": "These weren't themselves checked against measurements. In 356 oxide cells both constants were a median 2% above those of a method in VASP, whose static constant erred by about 25% against measured oxides. That one was 1.6 to 1.8 times too high for five of nine films with much La or Zr, and only 0.4 to 0.6 of the four highest measured constants, those of Nb₂O₅, SrTa₂O₆, LaLuO₃ and a bismuth borate.", "electronic_dielectric_constant": 3.93, "static_dielectric_constant": 12.1, "mean_born_charges_e": {"Al": 2.64, "In": 3.06, "O": -2.01, "Zn": 2.08}}, "run_times": ["r²SCAN+rVV10 relaxation, perturbation theory with a field and Allen–Feldman sums in our DFT code, 6 runs (96 to 105 atoms): 504 to 810 s each on 16 vCPUs (AMD EPYC)."]}